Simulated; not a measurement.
{"step": "SiH2Cl2* → SiHCl2* + H*", "covered_by": "Cl*, 14 in the cell, or 8.9 a nm²", "face": "IrSi(011)", "about": "Part of a network of reactions for the thermal atomic layer deposition of IrSi on itself. The slab was cut from the crystal at rev-vdW-DF2's lattice (a = 5.556, b = 3.295, c = 6.265 Å), and is 7.4 Å thick, with its lowest 50% of atoms held and Si outermost. In rev-vdW-DF2 it had the lowest surface energy, by only 1 to 3%, of 38 endings of 9 low-index faces that aren't polar, each in its smallest cell, at chemical potentials midway between those of the film's equilibria with its two neighbouring solids. In rev-vdW-DF2's tests of this slab with Cl, CO and an adatom, a finer k-mesh than the energies' moved an energy of adsorption by up to 0.03 eV (1.6%), and more held layers by 0.07 eV (4.1%), where the percentages are of those energies' mean size.", "method": "Plane-wave PAW DFT in our DFT code. rev-vdW-DF2 made the structures and vibrations, from starts that learned potentials proposed, and r²SCAN+rVV10, optB88-vdW and RPBE are single points on those structures. optB88-vdW is close kin to rev-vdW-DF2, so their agreement shows little. RPBE has no dispersion, so it binds large fragments too weakly, to the slab and to each other. A star marks what is adsorbed. Energies are electronic, with no zero-point energy unless they say so. PET-MAD ran with D3 dispersion. The slab is Ir48Si48, with its lowest 48 atoms held, in a cell of 1.57 nm² by 25 Å, with a dipole correction. Its k-mesh is 2×2 shifted for structures and 2×2 shifted for energies, which are extrapolated from a Gaussian smearing of 0.2 eV. Each energy had a search for lower electronic states. rev-vdW-DF2's also tested for a magnet, and the other methods have spin only where it found one. In a bond or a structure the slab's atoms are marked (s) and the layer's (l), and z is from the slab's highest atom under the layer alone. Atoms count as bonded within 1.22 times the sum of their covalent radii plus 0.1 Å, and hollows of different stacking aren't told apart. Wavenumbers are with the slab held still, so by the reduced mass the stretch of a bond to one of its atoms is too low, by up to about half where that atom is much the lighter. The layer is held still too, so the stretch of a heavy atom's bond to one of its light atoms can be several times too low. The layer's copies are spectators, and whatever the equation names is added to them. Every structure has that same count, which stay whole on the slab but are arranged anew, and its energy is taken against the layer alone, as its own search arranged it, which needn't be the lowest way. What is added can squeeze the spectators into the rest of a small cell, which can cost more than on a wide face at this coverage. Only a metal atom that is added, bare or in a complex, may bond to spectators, and not if one of its ligands is their like. Any other bond to one counts as another species, and so as another step. Whether such a layer would form, or last at a process's temperature, isn't tested here. Each reactant and product is at its lowest found, in a cell of its own with the whole layer. But SiH2Cl2* was sought by landing the free molecule, so a lower form may lie behind a barrier. A path may pass through such a form, and the values still count from the given one.", "the_layer_alone_in_rev-vdW-DF2": {"copies_by_their_bonds": {"Cl to 1 Si": 8, "Cl to 2 Ir": 6}}, "search": "The learned potential PET-MAD began 18 scans and 40 guesses with the bonds half made, tried tops in 64 further arrangements of the spectators, and refined the lowest. DFT tried 2 of its lowest paths, and a lower one may exist. Moves between sites, of the spectators too, are taken to be faster than the step.", "known_errors": ["Against 15 barriers of small molecules on Ru, Rh, Ir and NiAl, derived from measurements (three are those of functionals that match molecular beams, one of them RPBE), the mean absolute error was 0.41 eV (46% of the mean size) in rev-vdW-DF2, 0.50 (55%) in r²SCAN+rVV10, 0.35 (39%) in optB88-vdW and 0.16 (18%) in RPBE. On average rev-vdW-DF2 put the 7 from the gas 0.56 eV (77%) too low, the 5 splittings on the surface 0.29 eV (31%) too low and the 3 recombinations 0.28 eV (22%) too high. In rev-vdW-DF2, 29 differences between them of over 0.2 eV (0.87 on average) were 58% off, and 86% had the right sign. So rev-vdW-DF2 missed our pass mark (0.2 eV and 25%, with differences under 50% off and 85% right in sign). RPBE met it. Trends between faces are barely tested. No measured case had a halogen, a precursor or a large ligand, or was on Mo or a silicide.", "That check is of clean faces. Among spectators only two values were checked, water's binding among O on Ru and CO's barrier to burning among O on Rh (with 0.44 of a layer, against the measured 0.5), and the mean absolute error was 0.18 eV (20% of the mean size) in rev-vdW-DF2, 0.33 (37%) in r²SCAN+rVV10, 0.18 (21%) in optB88-vdW and 0.27 (30%) in RPBE. These are too few for a pass.", "A lower arrangement may exist. A fragment that is no step's reactant has seldom had such a start.", "Of 161 random states and tops on covered faces, a search twice as long from another seed found one lower by over 0.1 eV for 29 (18%), by 1.12 eV at most, and only a higher one for 25. It found one for 1 of the 2 that had none.", "In 14 random cases with no spin in the narrower cells, VASP's r²SCAN+rVV10 gave the saddles' heights over their two ends within 0.008 eV of this program's on average (1.0% of their mean size), and 0.04 eV at worst."], "outcome": "The top is a saddle that was converged on DFT's forces, with a negative curvature along its mode. DFT relaxations from its two sides gave the structures before and after it. Those could stop at 0.05 eV/Å, so either may be a shelf and no true minimum.", "top_above_the_reactants_eV": {"covered": {"rev-vdW-DF2": 0.89, "r²SCAN+rVV10": 0.78, "optB88-vdW": 1.13, "RPBE": 1.94, "range": "1.16 eV, 98% of their mean size (0.35 eV without RPBE)"}, "clean": {"rev-vdW-DF2": 0.04, "r²SCAN+rVV10": 0.01, "optB88-vdW": 0.09, "RPBE": 0.13}}, "top_above_the_free_molecule_eV": {"covered": {"rev-vdW-DF2": 0.57, "r²SCAN+rVV10": 0.4, "optB88-vdW": 0.7, "RPBE": 2.2, "range": "1.80 eV, 186% of their mean size (0.30 eV without RPBE)", "signs": "agree"}, "clean": {"rev-vdW-DF2": -0.41, "r²SCAN+rVV10": -0.51, "optB88-vdW": -0.39, "RPBE": 0.37}}, "top_above_the_products_eV": {"covered": {"rev-vdW-DF2": 1.59, "r²SCAN+rVV10": 1.73, "optB88-vdW": 1.46, "RPBE": 1.25, "range": "0.48 eV, 32% of their mean size (0.27 eV without RPBE)"}, "clean": {"rev-vdW-DF2": 1.67, "r²SCAN+rVV10": 1.98, "optB88-vdW": 1.47, "RPBE": 1.48}}, "reaction_energy_eV": {"covered": {"rev-vdW-DF2": -0.7, "r²SCAN+rVV10": -0.95, "optB88-vdW": -0.33, "RPBE": 0.68, "range": "1.63 eV, 245% of their mean size (0.62 eV without RPBE)", "signs": "differ, but only by RPBE's"}, "clean": {"rev-vdW-DF2": -1.63, "r²SCAN+rVV10": -1.97, "optB88-vdW": -1.38, "RPBE": -1.35}}, "rise_of_the_top_from_the_clean_face_eV": {"rev-vdW-DF2": 0.98, "r²SCAN+rVV10": 0.91, "optB88-vdW": 1.09, "RPBE": 1.83, "range": "0.92 eV, 77% of their mean size (0.18 eV without RPBE)", "signs": "agree"}, "rates": {"about": "By transition-state theory, at kT/h over the highest in free energy of the top and the two sides, with no tunnelling, diffusion or count of equivalent paths. Where two fragments meet, a constant is per site, and is to be multiplied by both coverages. The adsorbate's atoms vibrate harmonically on a rigid slab, with imaginary modes and those under 50 cm⁻¹ raised to that, which understates the entropy of what is loosely bound. They leave out the layer's own vibrations and the entropy of its arrangements.", "°C": [200, 300, 400], "forward": {"rev-vdW-DF2_zero_point_change_to_the_top_eV": -0.03, "rev-vdW-DF2_prefactor_over_the_top_at_300_°C_per_s": "1.1e+11", "log10_rate_constant_per_s": {"rev-vdW-DF2": [1.9, 3.5, 4.6], "r²SCAN+rVV10": [3.1, 4.5, 5.5], "optB88-vdW": [-0.6, 1.4, 2.9], "RPBE": [-9.2, -5.7, -3.2], "range": [12.3, 10.2, 8.7], "range_without_RPBE": [3.7, 3.1, 2.6]}}, "backward": {"rev-vdW-DF2_zero_point_change_to_the_top_eV": 0.0, "rev-vdW-DF2_prefactor_over_the_top_at_300_°C_per_s": "1.0e+13", "log10_rate_constant_per_s": {"rev-vdW-DF2": [-4.0, -1.0, 1.1], "r²SCAN+rVV10": [-5.4, -2.2, 0.1], "optB88-vdW": [-2.6, 0.2, 2.1], "RPBE": [-0.4, 2.0, 3.6], "range": [5.0, 4.2, 3.5], "range_without_RPBE": [2.8, 2.4, 2.0]}}, "from_the_gas": {"about": "Of an ideal gas that is trapped at every collision, and then either leaves or takes this step, on 15 sites a nm². It assumes a free way to where the path begins, which may be a ready hole in the layer, so the real chance may be orders of magnitude lower.", "collisions_per_site_and_s_at_10_Pa": [8000.0, 7300.0, 6700.0], "log10_chance_per_collision_if_the_way_in_is_free": {"rev-vdW-DF2": [-11.2, -10.0, -9.2], "r²SCAN+rVV10": [-9.4, -8.5, -7.9], "optB88-vdW": [-12.6, -11.1, -10.1], "RPBE": [-28.6, -24.4, -21.4], "range": [19.2, 15.9, 13.5], "range_without_RPBE": [3.2, 2.6, 2.2]}}}, "in_rev-vdW-DF2": {"apart": {"SiH2Cl2*": "it lies clear of the slab", "SiHCl2*": "Si to 2 Ir; H to 1 Ir; Cl to 1 Si", "H*": "H to 1 Ir"}, "along_the_path": {"before": {"eV_against_the_top_on_the_structures_mesh": -0.86, "parting_Si2–H3_Å": 1.48, "bonded": "it lies clear of the slab"}, "top": {"eV_against_the_top_on_the_structures_mesh": 0.0, "parting_Si2–H3_Å": 1.73, "bonded": "Si to 1 Ir; H to 1 Ir"}, "after": {"eV_against_the_top_on_the_structures_mesh": -0.23, "parting_Si2–H3_Å": 2.3, "bonded": "Si to 1 Ir; H to 2 Ir"}}, "at_the_top": {"bonds_to_the_slab_Å": {"Si2–Ir(s)": [2.8], "H3–Ir(s)": [1.72]}, "own_bonds_Å": {"Cl1–Si2": 2.05, "Si2–H3": 1.73, "Si2–H4": 1.46, "Si2–Cl5": 2.06}, "bader_charge_e": 0.09, "bader_charges_e": {"Cl1": -0.71, "Si2": 2.49, "H3": -0.37, "H4": -0.59, "Cl5": -0.73}, "work_function_eV": {"the_layer_alone": 5.97, "with_it": 5.91}, "wavenumbers_cm-1": "98i 55 102 125 146 164 208 433 480 552 641 827 859 1618 2330", "to_the_nearest_spectators_Å": ["Si2–Cl(l) 3.12", "Cl1–Cl(l) 3.16", "Cl5–Cl(l) 3.19"], "structure_Å": "Cl1 0.00 0.00 3.27; Si2 0.39 -1.67 2.15; H3 -0.02 -0.97 0.62; H4 1.66 -2.12 2.70; Cl5 -1.09 -3.06 2.48; Ir(s) 1.06 -1.59 -0.57; Cl(l) 1.87 -4.41 1.98; Cl(l) -1.62 2.39 1.98; Cl(l) -3.15 -0.69 1.93"}}, "notes": ["In RPBE the reactant lies above the free molecule at this structure, so barriers and rates from that state mean little there."], "doubts": ["Some of these results are doubtful; see the notes after them."], "notes_on_the_results": {"doubts": ["In rev-vdW-DF2 1 of 5 starts of SiH2Cl2* on the clean face didn't stay as they were. The lowest of those became SiHCl* + Cl* + H*, 1.90 eV below the given state, which may be short-lived.", "In rev-vdW-DF2 2 of 3 starts of SiHCl2* didn't stay as they were. The lowest of those became SiHCl* + Cl*, 0.02 eV above the given state, which may be short-lived.", "In rev-vdW-DF2 4 of 5 starts of SiHCl2* on the clean face didn't stay as they were. The lowest of those became SiHCl* + Cl*, 0.48 eV below the given state, which may be short-lived."]}, "run_times": ["a search for a fragment's layers with the learned potential PET-MAD (120 atoms): 4,595 s on 16 vCPUs (AMD EPYC).", "anneals by molecular dynamics, and relaxations with a learned potential, and not DFT (110 atoms): 106 s on one shared H100.", "relaxations with a learned potential, and not DFT (110 atoms): 1 s on one shared H100.", "rev-vdW-DF2 relaxation of a slab in our DFT code, 5 runs (110 atoms): 137 to 169 s each on 16 vCPUs (AMD EPYC).", "rev-vdW-DF2 single point on a slab in our DFT code, with a search for lower electronic states, 4 runs (110 to 115 atoms): 48 to 827 s each on 16 vCPUs (AMD EPYC, Intel Xeon).", "a search for a fragment's poses with the learned potential PET-MAD (101 atoms): 698 s on 16 vCPUs (AMD EPYC).", "a search for a step's saddles with the learned potential PET-MAD, 2 runs (101 to 115 atoms): 1,123 to 2,006 s each on 16 vCPUs (AMD EPYC).", "a search for a fragment's poses among spectators with the learned potential PET-MAD (115 atoms): 366 s on 16 vCPUs (Intel Xeon).", "rev-vdW-DF2 search for a saddle and its ends in our DFT code, with the learned potential PET-MAD choosing the steps (115 atoms): 981 s on 16 vCPUs (AMD EPYC).", "r²SCAN+rVV10 single point on a slab in our DFT code, with a search for lower electronic states, 2 runs (110 to 115 atoms): 152 to 424 s each on 16 vCPUs (AMD EPYC, Intel Xeon).", "optB88-vdW single point on a slab in our DFT code, with a search for lower electronic states, 2 runs (110 to 115 atoms): 41 to 97 s each on 16 vCPUs (AMD EPYC, Intel Xeon).", "RPBE single point on a slab in our DFT code, with a search for lower electronic states, 2 runs (110 to 115 atoms): 27 to 31 s each on 16 vCPUs (AMD EPYC).", "rev-vdW-DF2 force constants of an adsorbate by finite differences in our DFT code (115 atoms): 1,059 s on 16 vCPUs (Intel Xeon)."]}